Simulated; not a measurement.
{"formula": "Nb3Ru5", "space_group": "Cmmm", "property": "electric field gradients and quadrupole couplings", "method": {"name": "r²SCAN", "program": "dft", "known_error": "In our tests on 74 crystals, 83 quadrupole couplings of various elements lay typically 10% from the measured ones, and within 25% four times in five, though small ones can be far off."}, "notes": ["The gradients are for atoms at rest. Vzz is the tensor's principal value of largest size. A coupling is the size of eQVzz/h, for the isotope's tabulated quadrupole moment Q (Stone, IAEA, INDC(NDS)-0833, 2021). A site's number counts its element's sites in the structure's order."], "caution": "Some of these results are doubtful; see the notes after them.", "structure": {"cell": {"a": 7.008, "b": 8.308, "c": 4.178}, "sites": [["Nb", "2a", 0, 0, 0], ["Nb", "4j", 0, 0.2895, 0.5], ["Ru", "2b", 0.5, 0, 0], ["Ru", "4e", 0.25, 0.25, 0], ["Ru", "4h", 0.2172, 0, 0.5]], "relaxed_in": "r²SCAN", "starting_structure": "a calculated one from the Open Quantum Materials Database"}, "values": {"sites": {"Nb1": {"Vzz_1e21_V_per_m2": -5.66, "asymmetry": 0.41, "Vzz_axis": "along c", "isotope": "93Nb", "quadrupole_coupling_size_MHz": 43.8, "highest_NQR_line_MHz": 7.21}, "Nb2": {"Vzz_1e21_V_per_m2": 1.03, "asymmetry": 0.83, "Vzz_axis": "along c", "isotope": "93Nb", "quadrupole_coupling_size_MHz": 7.98, "highest_NQR_line_MHz": 1.25}, "Ru1": {"Vzz_1e21_V_per_m2": 4.1, "asymmetry": 0.06, "isotope": "101Ru", "quadrupole_coupling_size_MHz": 45.6, "highest_NQR_line_MHz": 13.7}, "Ru2": {"Vzz_1e21_V_per_m2": 6.77, "asymmetry": 0.8, "isotope": "101Ru", "quadrupole_coupling_size_MHz": 75.3, "highest_NQR_line_MHz": 20.6}, "Ru3": {"Vzz_1e21_V_per_m2": -1.75, "asymmetry": 0.56, "isotope": "101Ru", "quadrupole_coupling_size_MHz": 19.5, "highest_NQR_line_MHz": 5.55}}}, "ground_state": {"method": "r²SCAN", "program": "dft", "energy_above_hull_meV_per_atom": 32, "magnetic_order": "none"}, "notes_on_the_results": {"notes": ["By Löwdin's projections, Nb1's d orbitals hold 4.13 electrons, and dxy + dx²−y² − (dxz + dyz)/2 − dz² is −0.10, with z along the axis of Vzz; Nb2's d orbitals hold 4.12 electrons, and dxy + dx²−y² − (dxz + dyz)/2 − dz² is +0.05, with z along the axis of Vzz. These counts move charge from anions to cations, so they compare only between sites with like neighbours, and to about 0.03 electron. A positive imbalance makes Vzz more positive, but uneven p orbitals, which aren't counted, often outweigh it.", "At Ru1, Ru2 and Ru3, a coarser mesh of k-points may change the gradient by up to a quarter, or by 0.04 × 10²¹ V/m² where it is small.", "Where the asymmetry is near 1, Vzz's sign and axis say little.", "The remaining notes are on the crystal's structure and ground state.", "The crystal lies 32 meV per atom above another structure of this formula, one from our own calculations in space group Pbam."]}, "run_times": {"this_property": ["r²SCAN single point with electric field gradients, 2 runs (8 atoms): 6 s (1,584 k-points) and 11 s (3,240 k-points) on 16 vCPUs (AMD EPYC).", "r²SCAN single point (8 atoms, 720 k-points): 23 s on 4 vCPUs (AMD EPYC).", "Together these used 6.1 vCPU-minutes."]}}